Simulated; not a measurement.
{"material": "amorphous SiO₂/largely crystalline HfO₂ with an oxide layer of 50% Dy and 50% Ta", "family": "dipole layers between amorphous silica and largely crystalline hafnia", "design": {"dopant": "Ta", "codopant": "Dy", "share": 50}, "added_cations_1e14_per_cm2": {"Dy": 3.63, "Ta": 3.63}, "method": "Learned potentials made this structure. NEP89 quenched the two films, and PET-MAD relaxed them, and then, with every mass set to 25 u, melted the middle of the stack at 5000 K, held it at 3200 K for 4.5 ps, cooled it to 1400 K in 9 ps and then to 100 K, and relaxed it. r²SCAN in our DFT code at 500 eV (PAW, Γ point, dipole correction) then relaxed it for up to 12 steps, towards 0.12 eV/Å. Atoms tagged 0 stayed where the potentials put them, and those tagged 2 moved as one body. The undoped stacks' and crystalline oxides' values were calculated beforehand in our DFT code, with the same PAW files. A threshold shift is the vacuum step of a blank, which is the same stack with a layer of HfO₂, less this stack's. The learned potential is poor for open 4f shells, so it melted Y in place of Dy, and only the DFT relaxation tells the two apart. There Dy is trivalent, with its 4f electrons held in the core, so their levels are left out of the gap.", "check_against_measurements": "This method missed its check: for six elements, differences between mean shifts were 0.32 V off, where 0.25 was allowed and predicting no change gives 0.44. That supports a large change's direction, and not its size. The other quantities are unchecked. Measured with Dy alone, in other stacks: about −0.25 V from a 1 nm cap, of which an unknown share reached the interface (Van Elshocht et al., Journal of Vacuum Science and Technology B 27, 209, 2009).", "limits": "There is no silicon channel, gate metal or fixed charge, and the layer was put at the interface by hand. The potentials have no explicit long-range electrostatics. PET-MAD's energies favour large dipoles more than r²SCAN's do, so it probably exaggerates differences between layers. The slab's free faces can set its gap. The melt's height is fixed by an assumed volume for each oxide, which the added thickness mostly repeats.", "note": "This is one small glass. Its step scatters from glass to glass by 0.6 to 1.2 V, depending on the layer, so only the mean of many is a prediction. A state's shares are as our DFT code divides it among the atoms, and another division would give other shares.", "caution": "Some of these results are doubtful; see the notes after them.", "zero_of_the_shifts": "The blank only adds HfO₂ to HfO₂, which should shift nothing, yet its vacuum step lies 0.26 ± 0.05 V from that of the stack with no layer, for an unknown cause. So the zero of these shifts is unsure by about that much, and those from the blank were mostly more negative than the measured ones. This layer's mean shift is negative from the blank and positive from the stack with no layer, so the calculation doesn't show which way it moves a threshold.", "threshold_shift_of_all_cells_V": {"mean": -0.116, "standard_error": 0.074, "cells": 128, "mean_from_the_stack_with_no_layer": 0.149}, "r2SCAN": {"vacuum_step_hafnia_less_silica_eV": -1.317, "slab_gap_eV": 3.991, "highest_filled_state_shares": {"Si": 0.03, "O": 0.95, "Hf": 0.0, "Ta": 0.0, "Dy": 0.02}, "lowest_empty_state_shares": {"Si": 0.0, "O": 0.36, "Hf": 0.1, "Ta": 0.52, "Dy": 0.02}, "threshold_shift_V": 0.466, "largest_force_left_eV_per_angstrom": 1.437, "dopants": {"Dy": {"effective_coordination_number": 4.44, "oxygen_bond_angstrom": 2.252, "share_of_its_oxygens_on_Si": 0.5, "share_of_its_oxygens_on_Hf": 0.4}, "Ta": {"effective_coordination_number": 4.89, "oxygen_bond_angstrom": 1.935, "share_of_its_oxygens_on_Si": 0.19, "share_of_its_oxygens_on_Hf": 0.62}}, "Si_O_Si_bridges": 43, "oxygens_on_one_Si": 10, "O_O_bonds": 0}, "structure_from_the_learned_potentials": {"cell_angstrom": [10.5, 10.5, 30.0], "elements": "Si O Si O O O O O O Si O O O O Si Si O Si O Si O O O O Si O Si Si O O Si O O Si Si Si O O O Si O Si O O O Si Si Si Si O O O O O O O O O O O Si Si O O Si O O Si O O O O O O O Hf Hf O O Hf O O O Hf O O Hf O Hf O O Hf O Hf O O Hf Hf O O Hf O O Hf O O O O Hf Hf Hf O O O O O Hf O Hf O O O O O O O O Hf Hf O O O Hf Hf Hf O O O O O O Hf Hf O O Ta Dy Dy Dy O Dy O O O O O Ta O O O Ta O O O O Ta O O", "tags": "000101000011010100011110011110011111011001010010000110010001110111100011112121111121212121212111112212112121222211122122222112111221221212221222111111111111111111111111", "positions_angstrom": [[9.522, 5.212, 6.681], [1.116, 10.161, 7.892], [8.882, 2.516, 6.675], [0.522, 0.675, 12.396], [2.77, 6.05, 5.849], [7.452, 3.652, 12.794], [8.828, 3.955, 5.898], [6.67, 3.954, 9.247], [2.35, 8.626, 5.967], [1.227, 9.735, 6.302], [8.771, 2.799, 18.734], [9.387, 5.486, 12.758], [7.623, 1.512, 6.408], [3.997, 8.356, 10.231], [9.323, 7.994, 6.621], [3.504, 4.432, 9.42], [2.025, 3.406, 5.586], [4.542, 7.228, 9.132], [2.175, 1.933, 7.637], [10.206, 1.226, 11.127], [6.662, 9.664, 10.567], [0.601, 1.573, 9.819], [1.995, 3.017, 13.044], [5.944, 7.46, 8.313], [6.15, 8.318, 6.933], [0.041, 7.912, 12.754], [0.11, 6.416, 12.22], [10.348, 7.805, 9.713], [2.857, 0.214, 9.644], [8.635, 5.38, 8.049], [1.447, 2.0, 6.18], [8.857, 8.292, 10.2], [6.436, 2.011, 11.067], [6.38, 7.1, 13.239], [8.061, 4.962, 12.003], [2.46, 4.365, 12.211], [1.71, 0.561, 5.459], [4.315, 3.073, 9.751], [4.569, 4.883, 17.363], [3.375, 7.465, 6.417], [9.518, 6.581, 5.839], [7.641, 2.14, 12.206], [7.717, 8.217, 6.513], [4.435, 5.736, 9.706], [3.365, 7.484, 8.043], [2.111, 4.739, 6.563], [2.662, 9.31, 10.497], [8.258, 4.146, 9.024], [6.875, 0.624, 7.574], [3.033, 4.495, 7.858], [9.944, 7.774, 8.127], [9.151, 2.355, 11.554], [1.395, 5.495, 12.761], [5.924, 9.937, 7.026], [8.842, 2.826, 8.272], [9.177, 0.006, 10.844], [4.935, 7.755, 5.962], [0.576, 4.932, 7.061], [10.242, 9.147, 5.933], [1.194, 8.704, 10.085], [8.084, 9.715, 9.905], [5.858, 2.643, 9.692], [5.98, 1.523, 8.566], [0.16, 6.454, 10.561], [4.417, 5.093, 14.312], [8.638, 4.609, 10.513], [5.178, 8.067, 12.851], [1.67, 0.915, 8.789], [10.326, 1.927, 6.303], [8.086, 10.448, 8.419], [2.364, 4.36, 10.591], [2.877, 9.834, 12.026], [7.541, 0.773, 13.047], [6.855, 4.008, 20.123], [1.491, 4.712, 24.536], [8.791, 2.493, 16.765], [8.497, 6.156, 23.006], [8.515, 1.261, 20.908], [8.632, 8.817, 19.97], [3.271, 7.709, 20.458], [10.324, 2.99, 15.755], [9.318, 8.384, 17.224], [6.74, 2.321, 22.53], [10.302, 7.735, 20.47], [1.485, 2.268, 24.474], [6.961, 3.169, 16.364], [3.24, 3.564, 24.113], [8.971, 5.206, 17.355], [6.741, 3.571, 24.117], [1.539, 8.724, 19.859], [4.994, 9.962, 24.533], [3.16, 2.005, 20.18], [10.238, 7.564, 22.515], [5.069, 4.896, 19.328], [6.77, 8.764, 18.209], [10.424, 6.208, 15.223], [10.292, 2.038, 20.161], [5.048, 10.046, 18.167], [6.744, 10.291, 22.72], [8.497, 9.968, 24.531], [6.745, 2.013, 20.258], [3.244, 5.035, 22.721], [1.451, 5.27, 17.258], [6.748, 7.713, 20.13], [10.241, 10.29, 22.709], [1.416, 7.821, 17.041], [3.239, 2.314, 22.525], [8.533, 0.508, 16.61], [4.995, 0.905, 23.011], [10.244, 8.817, 24.099], [1.492, 0.902, 22.998], [10.233, 2.318, 22.519], [10.37, 6.395, 19.013], [10.144, 0.279, 18.755], [3.182, 5.85, 15.113], [8.493, 2.276, 24.482], [4.995, 6.153, 23.009], [6.934, 6.12, 12.019], [3.246, 8.816, 24.103], [6.755, 7.569, 22.524], [3.248, 7.562, 22.52], [3.246, 10.287, 22.712], [4.988, 4.714, 24.541], [4.945, 1.099, 16.735], [2.007, 0.486, 14.913], [1.494, 7.52, 24.468], [4.987, 1.249, 20.888], [1.524, 4.802, 19.329], [8.547, 4.94, 19.319], [8.504, 7.525, 24.481], [6.744, 5.041, 22.727], [6.896, 0.602, 18.786], [8.492, 0.909, 23.004], [1.494, 6.148, 23.002], [3.142, 6.729, 16.963], [4.987, 2.271, 24.487], [8.516, 6.399, 20.86], [5.0, 7.521, 24.479], [8.494, 4.719, 24.538], [10.243, 5.035, 22.717], [5.005, 6.39, 20.876], [6.75, 8.818, 24.109], [10.24, 3.565, 24.109], [1.495, 9.962, 24.524], [4.483, 3.626, 15.062], [8.426, 9.873, 18.143], [1.134, 4.461, 15.023], [5.333, 10.052, 12.215], [9.075, 9.415, 13.043], [3.915, 4.806, 12.777], [1.597, 9.875, 17.917], [6.747, 6.176, 18.917], [3.313, 4.067, 20.144], [4.912, 8.84, 20.007], [3.291, 0.424, 18.821], [1.535, 6.328, 20.927], [2.399, 0.974, 13.252], [1.483, 1.119, 20.92], [5.115, 2.82, 18.744], [3.9, 8.613, 17.301], [5.187, 2.952, 16.731], [7.616, 8.063, 13.694], [5.764, 5.985, 14.34], [4.222, 1.165, 13.224], [10.269, 4.118, 20.215], [10.213, 6.674, 16.967], [3.242, 6.36, 18.961], [1.495, 2.749, 18.995]]}, "structure_after_r2SCAN": {"cell_angstrom": [10.5, 10.5, 30.0], "elements": "Si O Si O O O O O O Si O O O O Si Si O Si O Si O O O O Si O Si Si O O Si O O Si Si Si O O O Si O Si O O O Si Si Si Si O O O O O O O O O O O Si Si O O Si O O Si O O O O O O O Hf Hf O O Hf O O O Hf O O Hf O Hf O O Hf O Hf O O Hf Hf O O Hf O O Hf O O O O Hf Hf Hf O O O O O Hf O Hf O O O O O O O O Hf Hf O O O Hf Hf Hf O O O O O O Hf Hf O O Ta Dy Dy Dy O Dy O O O O O Ta O O O Ta O O O O Ta O O", "tags": "000101000011010100011110011110011111011001010010000110010001110111100011112121111121212121212111112212112121222211122122222112111221221212221222111111111111111111111111", "positions_angstrom": [[9.522, 5.212, 6.681], [1.116, 10.161, 7.892], [8.882, 2.516, 6.675], [0.521, 0.829, 12.434], [2.77, 6.05, 5.849], [7.428, 3.823, 12.666], [8.828, 3.955, 5.898], [6.67, 3.954, 9.247], [2.35, 8.626, 5.967], [1.227, 9.735, 6.302], [9.201, 3.137, 18.271], [9.434, 5.554, 12.754], [7.623, 1.512, 6.408], [3.964, 8.334, 10.228], [9.323, 7.994, 6.621], [3.54, 4.425, 9.37], [2.025, 3.406, 5.586], [4.542, 7.228, 9.132], [2.175, 1.933, 7.637], [10.191, 1.262, 11.119], [6.657, 9.722, 10.547], [0.606, 1.573, 9.818], [2.197, 3.059, 12.899], [5.944, 7.46, 8.313], [6.15, 8.318, 6.933], [0.025, 8.024, 12.839], [0.158, 6.531, 12.272], [10.334, 7.857, 9.714], [2.86, 0.226, 9.659], [8.635, 5.38, 8.049], [1.447, 2.0, 6.18], [8.851, 8.347, 10.17], [6.457, 2.03, 11.066], [6.472, 7.286, 13.01], [8.141, 5.106, 11.91], [2.54, 4.403, 11.99], [1.71, 0.561, 5.459], [4.324, 3.07, 9.753], [5.114, 5.149, 16.783], [3.375, 7.465, 6.417], [9.518, 6.581, 5.839], [7.659, 2.284, 12.169], [7.717, 8.217, 6.513], [4.458, 5.726, 9.677], [3.365, 7.484, 8.043], [2.111, 4.739, 6.563], [2.665, 9.312, 10.491], [8.258, 4.146, 9.024], [6.875, 0.624, 7.574], [3.033, 4.495, 7.858], [9.944, 7.774, 8.127], [9.159, 2.433, 11.495], [1.492, 5.506, 12.577], [5.924, 9.937, 7.026], [8.842, 2.826, 8.272], [9.183, 0.048, 10.862], [4.935, 7.755, 5.962], [0.576, 4.932, 7.061], [10.242, 9.147, 5.933], [1.191, 8.746, 10.062], [8.095, 9.757, 9.928], [5.86, 2.64, 9.688], [5.98, 1.523, 8.566], [0.135, 6.553, 10.616], [4.652, 5.197, 13.878], [8.718, 4.65, 10.466], [5.133, 8.121, 12.756], [1.67, 0.915, 8.789], [10.326, 1.927, 6.303], [8.086, 10.448, 8.419], [2.297, 4.349, 10.407], [2.74, 9.813, 12.05], [7.625, 0.959, 13.08], [7.331, 4.294, 19.556], [2.073, 5.04, 23.915], [9.181, 2.379, 16.402], [9.078, 6.485, 22.384], [9.096, 1.499, 20.287], [9.264, 9.08, 19.234], [3.816, 8.061, 19.838], [10.628, 3.025, 15.434], [9.825, 8.581, 16.445], [7.321, 2.649, 21.909], [10.909, 8.027, 19.863], [2.066, 2.596, 23.852], [7.508, 3.322, 15.832], [3.822, 3.892, 23.491], [9.383, 5.63, 16.855], [7.323, 3.899, 23.495], [2.072, 9.048, 19.227], [5.576, 10.29, 23.911], [3.737, 2.292, 19.549], [10.82, 7.892, 21.894], [5.585, 5.186, 18.736], [7.248, 8.998, 17.624], [10.899, 6.21, 14.76], [10.839, 2.384, 19.548], [5.553, 10.323, 17.563], [7.326, 10.619, 22.098], [9.079, 10.297, 23.909], [7.354, 2.302, 19.583], [3.826, 5.363, 22.099], [1.963, 5.504, 16.785], [7.27, 7.967, 19.571], [10.822, 10.618, 22.088], [1.944, 8.084, 16.454], [3.821, 2.642, 21.903], [8.956, 0.446, 15.786], [5.576, 1.233, 22.389], [10.826, 9.146, 23.477], [2.074, 1.23, 22.376], [10.815, 2.646, 21.897], [10.952, 6.666, 18.45], [10.495, 0.76, 17.862], [3.456, 6.017, 14.642], [9.074, 2.604, 23.861], [5.576, 6.481, 22.388], [7.113, 6.358, 11.805], [3.827, 9.144, 23.481], [7.336, 7.897, 21.902], [3.829, 7.89, 21.899], [3.828, 10.615, 22.091], [5.57, 5.042, 23.919], [5.479, 1.308, 16.138], [2.142, 0.492, 14.901], [2.075, 7.849, 23.847], [5.596, 1.516, 20.221], [2.081, 5.096, 18.788], [9.046, 5.225, 18.771], [9.086, 7.853, 23.86], [7.325, 5.37, 22.106], [7.568, 0.934, 17.984], [9.074, 1.237, 22.383], [2.075, 6.476, 22.38], [3.642, 7.035, 16.362], [5.569, 2.599, 23.865], [9.058, 6.733, 20.258], [5.581, 7.85, 23.858], [9.075, 5.047, 23.916], [10.825, 5.363, 22.095], [5.552, 6.718, 20.265], [7.331, 9.147, 23.487], [10.821, 3.893, 23.487], [2.077, 10.29, 23.902], [4.73, 3.725, 14.615], [8.908, 9.954, 17.471], [1.548, 4.431, 14.752], [5.672, 10.129, 12.356], [9.249, 9.678, 13.401], [4.047, 4.898, 12.388], [2.154, 10.212, 17.124], [7.261, 6.465, 18.353], [3.869, 4.355, 19.566], [5.454, 9.159, 19.419], [3.815, 0.703, 18.202], [2.118, 6.67, 20.325], [2.463, 0.944, 13.157], [2.026, 1.414, 20.29], [5.619, 3.069, 18.141], [4.424, 8.929, 16.679], [5.721, 3.161, 16.177], [7.536, 8.465, 13.443], [6.04, 6.038, 14.042], [4.254, 1.159, 13.06], [10.825, 4.412, 19.636], [10.756, 6.892, 16.417], [3.799, 6.682, 18.363], [2.055, 3.046, 18.392]]}, "notes_on_the_results": {"known_limit": "Where our DFT code holds a lanthanide's 4f shell in the core, it uses pslibrary's PAW files with an added f projector. That projector was set by agreement with VASP, so a repeat in VASP isn't wholly independent. "}, "run_times": ["melt and quench of 2 cells with the learned potential PET-MAD, 64 runs (168 atoms): 2,017 to 6,355 s each on 4 vCPUs (AMD EPYC, Intel Xeon).", "r²SCAN relaxation in our DFT code, 128 runs (168 atoms): 111 to 1,017 s each on 16 vCPUs (AMD EPYC, Intel Xeon).", "HSE06 single point in our DFT code, 4 runs (168 atoms): 610 to 1,222 s each on 16 vCPUs (AMD EPYC, Intel Xeon)."]}